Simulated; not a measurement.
{"formula": "TiW2Cr", "space_group": "F-43m", "property": "magnetic ground state among collinear orders", "method": {"name": "r²SCAN", "program": "dft", "known_error": "On metals of V to Ni other than oxides and halides in our tests, it told rightly whether a magnet has a net moment or is an antiferromagnet in 82 of 96, made strong magnets' net moments 14% too large on average, and gave moments to 13 of 22 that have no magnetic order. Its competing phases and elements may have used any of our builds. Put on one zero, their energies agreed within 0.13 meV per atom in nine of ten, but about one magnetic run in fifty ended in another state."}, "notes": ["The moments are spins alone, and a site's is that within a sphere whose radius is about 0.4 of its atom's shortest bond.", "A label such as W2 counts that element's sites, in the structure's order.", "The values with spin–orbit coupling rest on a further run, with no atom moved and the spins started along c. All the others leave it out.", "r²SCAN puts the magnetic metals Cr, Fe and Co too low in energy beside many of their compounds, so one that has been made can seem unstable, most of all where that element is among its competing phases.", "Plain r²SCAN's moments in the antiferromagnetic metals that we tested were about right where the measured ones are large, but 1 to 2 μB too high where those are about 2 μB or less. Plain r²SCAN also gives moments, small or large, to many metals that have no magnetic order."], "caution": "Some of these results are doubtful; see the notes after them.", "values": {"magnetic_order": "antiferromagnetic", "kind_of_order_is_decided_in_this_method": true, "net_moment_μB_per_formula_unit": 0.0, "site_moments_μB": {"W2": [0.05, -0.05], "Cr": [1.65, -1.65]}, "with_spin_orbit": {"sizes_of_spin_moments_μB": {"Cr": 1.69}}, "without_it_on_the_same_k_points": {"sizes_of_spin_moments_μB": {"Cr": 1.69}}, "list_of_orders": [{"order": "the ground state's order (spins opposed in 2/3 of the Cr–Cr pairs at 4.41 Å and none at 6.23 Å)", "energy_meV_per_magnetic_atom": -15.1}, {"order": "spins opposed in half of the Cr–Cr pairs at 4.41 Å and all at 6.23 Å", "energy_meV_per_magnetic_atom": -7.2}, {"order": "spins opposed in 2/3 of the Cr–Cr pairs at 4.41 Å and 1/3 at 6.23 Å", "energy_meV_per_magnetic_atom": -3.9}, {"order": "parallel spins", "energy_meV_per_magnetic_atom": 0}]}, "structure": {"cell": {"a": 6.214}, "sites": [["Ti", "4a", 0, 0, 0], ["W", "4b", 0.5, 0.5, 0.5], ["W", "4c", 0.25, 0.25, 0.25], ["Cr", "4d", 0.75, 0.75, 0.75]], "relaxed_in": "r²SCAN", "starting_structure": "a calculated one from the Open Quantum Materials Database"}, "ground_state": {"method": "r²SCAN", "program": "dft", "energy_above_hull_meV_per_atom": 119}, "notes_on_the_results": {"notes": ["By their coarse meshes of k-points, the list's energies can be several meV off.", "Spins are opposed in 2/3 of the Cr–Cr pairs at 4.39 Å and in none at 6.21 Å. The spins form alternating (100) layers, 3.1 Å apart.", "This is the lowest state found from nine collinear starts. The list's distances and energies, per Cr, are from rougher runs with fewer k-points, on the structure relaxed from parallel spins. With the two compared states relaxed and with the full k-points, this state lies 22 meV per Cr below parallel spins. The list leaves out the state without moments, which lies at +76.", "In its magnetic order, a distortion strains the crystal by up to 0.5%, which is averaged out in the structure that is given."]}}